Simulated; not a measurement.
{"material": "Mg₀.₃₇₅Zn₀.₆₂₅O/Mg₀.₁₈₇₅Zn₀.₈₁₂₅O on ZnO(0001)", "family": "junctions of wurtzite nitrides and oxides", "design": {"substrate": "ZnO", "face": "0001", "first": "Mg0.375Zn0.625O", "second": "Mg0.1875Zn0.8125O"}, "junction": "Mg₀.₃₇₅Zn₀.₆₂₅O/Mg₀.₁₈₇₅Zn₀.₈₁₂₅O on ZnO(0001)", "substrate": "ZnO", "face": "0001", "method": "VASP. Each layer is strained to the substrate's lattice and relaxed in r²SCAN+rVV10. Its band edges are HSE06's, plus the shift that spin–orbit coupling gives the valence edge in r²SCAN. A superlattice of the two, relaxed in r²SCAN, lines them up. An alloy's conduction edge is the centre of its lowest unfolded valley.", "check_against_measurements": {"summary": "Against ten measured wurtzite junctions, all with GaN or ZnO as one side, changes in the barrier for holes were worse than predicting none. That comes from ScAlN on GaN, which missed a second-hand value (Jin et al., 2020, as quoted by Lonergan et al., 2026) by 0.79 eV. Our DFT code gives the same barrier within 0.01, and the cause is unchecked. Scandium was left out of these rules after that was seen. The other nine missed by 0.07 on average, where their measured barriers average only 0.11 and none is over 0.25, so they miss the bar too. Of four barriers for electrons, two came out at about half the measured value, and one at over twice it. Larger barriers are unchecked, and the gaps weren't scored.", "properties": {"barrier for electrons": {"bar": "missed, with only four measured junctions against the six needed, which were 0.18 eV off on barriers that average 0.33", "least_change_taken_as_resolved": "0.35 eV"}, "barrier for holes": {"bar": "missed, with an error in a change of 0.25 eV, or 0.09 without one junction with scandium, where predicting no change has 0.17 and the bar is half of that", "least_change_taken_as_resolved": "0.35 eV"}}, "failed": {"barrier for holes, counting one junction with scandium, which was then left out of the family": "an error in a change of 0.25 eV, against a bar of 0.09 and 0.17 for predicting no change"}}, "limits": "The atoms are at rest and the interfaces abrupt. Each layer is taken as coherent and uniform, whether or not it could be grown so. This method's gaps are mostly too small, by up to about 0.3 eV in cubic III–V compounds, 0.5 in cubic II–VI ones and 0.9 in ZnO, so it can close a narrow gap that is really open. On this polar face the layers' polarisation gives them fields. The barriers are the steps at the interfaces, without those. An alloy's small cell can split its top valence bands without any strain, which lifts its valence edge. The small cell also mixes the valleys, so the conduction edge can lie 0.3 eV above the cell's lowest level, and is then uncertain by about 0.1. The line-up is the mean over two cuts of the alloy's cell, of which the first is shown.", "definition": "A barrier is the step in energy that a carrier meets in passing from the first layer into the second, as the mean of the superlattice's two interfaces. For electrons it is the second layer's conduction edge less the first's, and for holes the first layer's valence edge less the second's.", "barriers_eV": {"HSE06": {"electrons": -0.292, "holes": -0.18}, "HSE06 with spin–orbit coupling": {"electrons": -0.292, "holes": -0.192}}, "alignment_as_calculated": "of type I, with both carriers in the second layer, though its smaller barrier is near enough to zero for the method's error to change the type", "fields_along_0001_in_the_superlattices_layers_MV_per_cm": [0.4, -0.2], "first_layer": {"material": "Mg0.375Zn0.625O", "cell": "one special quasirandom structure of 32 atoms", "unstrained_a_by_Vegards_law_A": 3.231, "mean_strain_in_plane_percent": -0.09, "strain_along_growth_axis_percent": -0.45, "mean_tensile_stress_in_plane_GPa": -1.0, "mean_bond_lengths_A": {"Mg–O": 1.957, "Zn–O": 1.972}, "band_gap_eV": {"HSE06": 3.35, "HSE06 with spin–orbit coupling": 3.341}, "HSE06_valleys_above_conduction_edge_eV": {"Γ": [0.0], "U": [4.44, 4.43, 4.43], "M": [5.12, 5.12, 5.11], "K": [5.94]}, "r2SCAN_splitting_of_top_two_valence_bands_by_strain_and_the_cells_low_symmetry_eV": 0.037, "structure_before_relaxing": {"cell_A": [[6.456, 0.0, 0.0], [-3.228, 5.591, 0.0], [0.0, 0.0, 10.422]], "symbols": ["Mg", "O", "Zn", "O", "Zn", "O", "Mg", "O", "Zn", "O", "Mg", "O", "Zn", "O", "Zn", "O", "Zn", "O", "Zn", "O", "Zn", "O", "Mg", "O", "Zn", "O", "Zn", "O", "Mg", "O", "Mg", "O"], "positions_A": [[0.0, 1.864, 1.303], [0.0, 1.864, 3.257], [1.614, 0.932, 3.908], [1.614, 0.932, 0.651], [0.0, 1.864, 6.514], [0.0, 1.864, 8.468], [1.614, 0.932, 9.119], [1.614, 0.932, 5.862], [-1.614, 4.659, 1.303], [-1.614, 4.659, 3.257], [0.0, 3.727, 3.908], [0.0, 3.727, 0.651], [-1.614, 4.659, 6.514], [-1.614, 4.659, 8.468], [0.0, 3.727, 9.119], [0.0, 3.727, 5.862], [3.228, 1.864, 1.303], [3.228, 1.864, 3.257], [4.842, 0.932, 3.908], [4.842, 0.932, 0.651], [3.228, 1.864, 6.514], [3.228, 1.864, 8.468], [4.842, 0.932, 9.119], [4.842, 0.932, 5.862], [1.614, 4.659, 1.303], [1.614, 4.659, 3.257], [3.228, 3.727, 3.908], [3.228, 3.727, 0.651], [1.614, 4.659, 6.514], [1.614, 4.659, 8.468], [3.228, 3.727, 9.119], [3.228, 3.727, 5.862]]}, "structure_after_relaxing": {"cell_A": [[6.456, 0.0, 0.0], [-3.228, 5.591, 0.0], [0.0, 0.0, 10.369]], "symbols": ["Mg", "O", "Zn", "O", "Zn", "O", "Mg", "O", "Zn", "O", "Mg", "O", "Zn", "O", "Zn", "O", "Zn", "O", "Zn", "O", "Zn", "O", "Mg", "O", "Zn", "O", "Zn", "O", "Mg", "O", "Mg", "O"], "positions_A": [[-0.0, 1.859, 1.273], [-0.001, 1.875, 3.236], [1.592, 0.927, 3.885], [1.6, 0.936, 0.635], [-0.007, 1.887, 6.487], [-0.001, 1.86, 8.468], [1.623, 0.932, 9.034], [1.607, 0.928, 5.867], [-1.624, 4.67, 1.278], [-1.612, 4.655, 3.258], [-0.004, 3.725, 3.863], [0.001, 3.725, 0.681], [-1.602, 4.637, 6.473], [-1.619, 4.659, 8.451], [0.014, 3.743, 9.061], [0.013, 3.732, 5.825], [3.223, 1.845, 1.281], [3.222, 1.852, 3.261], [4.857, 0.939, 3.881], [4.85, 0.937, 0.642], [3.234, 1.864, 6.471], [3.229, 1.864, 8.451], [4.833, 0.931, 9.043], [4.849, 0.925, 5.863], [1.619, 4.674, 1.29], [1.608, 4.658, 3.273], [3.232, 3.724, 3.872], [3.222, 3.72, 0.648], [1.612, 4.656, 6.459], [1.63, 4.667, 8.423], [3.227, 3.722, 9.046], [3.223, 3.728, 5.857]]}}, "second_layer": {"material": "Mg0.1875Zn0.8125O", "cell": "one special quasirandom structure of 32 atoms", "unstrained_a_by_Vegards_law_A": 3.229, "mean_strain_in_plane_percent": -0.03, "strain_along_growth_axis_percent": -0.24, "mean_tensile_stress_in_plane_GPa": -0.6, "mean_bond_lengths_A": {"Mg–O": 1.957, "Zn–O": 1.97}, "band_gap_eV": {"HSE06": 2.879, "HSE06 with spin–orbit coupling": 2.857}, "HSE06_valleys_above_conduction_edge_eV": {"Γ": [0.0], "U": [4.62, 4.6, 4.62], "M": [5.2, 5.18, 5.2], "K": [6.39]}, "r2SCAN_splitting_of_top_two_valence_bands_by_strain_and_the_cells_low_symmetry_eV": 0.035, "structure_before_relaxing": {"cell_A": [[6.456, 0.0, 0.0], [-3.228, 5.591, 0.0], [0.0, 0.0, 10.424]], "symbols": ["Mg", "O", "Zn", "O", "Zn", "O", "Zn", "O", "Zn", "O", "Zn", "O", "Zn", "O", "Zn", "O", "Mg", "O", "Zn", "O", "Zn", "O", "Zn", "O", "Zn", "O", "Mg", "O", "Zn", "O", "Zn", "O"], "positions_A": [[0.0, 1.864, 1.303], [0.0, 1.864, 3.257], [1.614, 0.932, 3.909], [1.614, 0.932, 0.652], [0.0, 1.864, 6.515], [0.0, 1.864, 8.469], [1.614, 0.932, 9.121], [1.614, 0.932, 5.863], [-1.614, 4.659, 1.303], [-1.614, 4.659, 3.257], [0.0, 3.727, 3.909], [0.0, 3.727, 0.652], [-1.614, 4.659, 6.515], [-1.614, 4.659, 8.469], [0.0, 3.727, 9.121], [0.0, 3.727, 5.863], [3.228, 1.864, 1.303], [3.228, 1.864, 3.257], [4.842, 0.932, 3.909], [4.842, 0.932, 0.652], [3.228, 1.864, 6.515], [3.228, 1.864, 8.469], [4.842, 0.932, 9.121], [4.842, 0.932, 5.863], [1.614, 4.659, 1.303], [1.614, 4.659, 3.257], [3.228, 3.727, 3.909], [3.228, 3.727, 0.652], [1.614, 4.659, 6.515], [1.614, 4.659, 8.469], [3.228, 3.727, 9.121], [3.228, 3.727, 5.863]]}, "structure_after_relaxing": {"cell_A": [[6.456, 0.0, 0.0], [-3.228, 5.591, 0.0], [0.0, 0.0, 10.397]], "symbols": ["Mg", "O", "Zn", "O", "Zn", "O", "Zn", "O", "Zn", "O", "Zn", "O", "Zn", "O", "Zn", "O", "Mg", "O", "Zn", "O", "Zn", "O", "Zn", "O", "Zn", "O", "Mg", "O", "Zn", "O", "Zn", "O"], "positions_A": [[0.0, 1.86, 1.274], [-0.0, 1.865, 3.244], [1.625, 0.941, 3.885], [1.613, 0.946, 0.667], [0.0, 1.858, 6.488], [0.0, 1.858, 8.468], [1.613, 0.917, 9.091], [1.617, 0.929, 5.864], [-1.607, 4.677, 1.285], [-1.62, 4.662, 3.267], [-0.0, 3.732, 3.881], [0.0, 3.722, 0.667], [-1.619, 4.651, 6.484], [-1.616, 4.65, 8.459], [-0.0, 3.727, 9.089], [0.0, 3.722, 5.862], [3.228, 1.856, 1.27], [3.228, 1.88, 3.237], [4.831, 0.941, 3.885], [4.843, 0.946, 0.667], [3.228, 1.868, 6.499], [3.228, 1.861, 8.476], [4.843, 0.917, 9.091], [4.839, 0.929, 5.864], [1.608, 4.677, 1.285], [1.62, 4.662, 3.267], [3.228, 3.728, 3.875], [3.228, 3.724, 0.683], [1.619, 4.651, 6.484], [1.616, 4.65, 8.459], [3.228, 3.73, 9.103], [3.228, 3.721, 5.84]]}}, "superlattice_before_relaxing": {"cell_A": [[6.456, 0.0, 0.0], [-3.228, 5.591, 0.0], [0.0, 0.0, 31.15]], "symbols": ["Mg", "O", "Zn", "O", "Zn", "O", "Mg", "O", "Zn", "O", "Mg", "O", "Zn", "O", "Zn", "O", "Zn", "O", "Zn", "O", "Zn", "O", "Mg", "O", "Zn", "O", "Zn", "O", "Mg", "O", "Mg", "O", "Mg", "O", "Zn", "O", "Zn", "O", "Mg", "O", "Zn", "O", "Zn", "O", "Zn", "O", "Zn", "O", "Mg", "O", "Zn", "O", "Zn", "O", "Zn", "O", "Zn", "O", "Zn", "O", "Zn", "O", "Zn", "O", "Mg", "O", "Zn", "O", "Zn", "O", "Zn", "O", "Zn", "O", "Mg", "O", "Zn", "O", "Zn", "O", "Mg", "O", "Zn", "O", "Zn", "O", "Zn", "O", "Mg", "O", "Zn", "O", "Zn", "O", "Mg", "O"], "positions_A": [[-0.0, 1.859, 1.273], [-0.001, 1.875, 3.236], [1.592, 0.927, 3.885], [1.6, 0.936, 0.635], [-0.007, 1.887, 6.487], [-0.001, 1.86, 8.468], [1.623, 0.932, 9.034], [1.607, 0.928, 5.867], [-1.624, 4.67, 1.278], [-1.612, 4.655, 3.258], [-0.004, 3.725, 3.863], [0.001, 3.725, 0.681], [-1.602, 4.637, 6.473], [-1.619, 4.659, 8.451], [0.014, 3.743, 9.061], [0.013, 3.732, 5.825], [3.223, 1.845, 1.281], [3.222, 1.852, 3.261], [4.857, 0.939, 3.881], [4.85, 0.937, 0.642], [3.234, 1.864, 6.471], [3.229, 1.864, 8.451], [4.833, 0.931, 9.043], [4.849, 0.925, 5.863], [1.619, 4.674, 1.29], [1.608, 4.658, 3.273], [3.232, 3.724, 3.872], [3.222, 3.72, 0.648], [1.612, 4.656, 6.459], [1.63, 4.667, 8.423], [3.227, 3.722, 9.046], [3.223, 3.728, 5.857], [-0.0, 1.859, 11.642], [-0.001, 1.875, 13.605], [1.592, 0.927, 14.254], [1.6, 0.936, 11.004], [-1.624, 4.67, 11.647], [-1.612, 4.655, 13.627], [-0.004, 3.725, 14.232], [0.001, 3.725, 11.05], [3.223, 1.845, 11.65], [3.222, 1.852, 13.63], [4.857, 0.939, 14.25], [4.85, 0.937, 11.011], [1.619, 4.674, 11.659], [1.608, 4.658, 13.642], [3.232, 3.724, 14.241], [3.222, 3.72, 11.017], [0.0, 1.86, 16.828], [-0.0, 1.865, 18.797], [1.625, 0.941, 19.439], [1.613, 0.946, 16.221], [0.0, 1.858, 22.042], [0.0, 1.858, 24.021], [1.613, 0.917, 24.644], [1.617, 0.929, 21.418], [-1.607, 4.677, 16.839], [-1.62, 4.662, 18.82], [-0.0, 3.732, 19.435], [0.0, 3.722, 16.221], [-1.619, 4.651, 22.037], [-1.616, 4.65, 24.013], [-0.0, 3.727, 24.642], [0.0, 3.722, 21.415], [3.228, 1.856, 16.824], [3.228, 1.88, 18.79], [4.831, 0.941, 19.439], [4.843, 0.946, 16.221], [3.228, 1.868, 22.053], [3.228, 1.861, 24.03], [4.843, 0.917, 24.644], [4.839, 0.929, 21.418], [1.608, 4.677, 16.839], [1.62, 4.662, 18.82], [3.228, 3.728, 19.429], [3.228, 3.724, 16.236], [1.619, 4.651, 22.037], [1.616, 4.65, 24.013], [3.228, 3.73, 24.657], [3.228, 3.721, 21.394], [0.0, 1.86, 27.225], [-0.0, 1.865, 29.195], [1.625, 0.941, 29.836], [1.613, 0.946, 26.618], [-1.607, 4.677, 27.236], [-1.62, 4.662, 29.218], [-0.0, 3.732, 29.832], [0.0, 3.722, 26.618], [3.228, 1.856, 27.221], [3.228, 1.88, 29.188], [4.831, 0.941, 29.836], [4.843, 0.946, 26.618], [1.608, 4.677, 27.236], [1.62, 4.662, 29.218], [3.228, 3.728, 29.826], [3.228, 3.724, 26.634]]}, "superlattice_after_relaxing": {"cell_A": [[6.456, 0.0, 0.0], [-3.228, 5.591, 0.0], [0.0, 0.0, 31.15]], "symbols": ["Mg", "O", "Zn", "O", "Zn", "O", "Mg", "O", "Zn", "O", "Mg", "O", "Zn", "O", "Zn", "O", "Zn", "O", "Zn", "O", "Zn", "O", "Mg", "O", "Zn", "O", "Zn", "O", "Mg", "O", "Mg", "O", "Mg", "O", "Zn", "O", "Zn", "O", "Mg", "O", "Zn", "O", "Zn", "O", "Zn", "O", "Zn", "O", "Mg", "O", "Zn", "O", "Zn", "O", "Zn", "O", "Zn", "O", "Zn", "O", "Zn", "O", "Zn", "O", "Mg", "O", "Zn", "O", "Zn", "O", "Zn", "O", "Zn", "O", "Mg", "O", "Zn", "O", "Zn", "O", "Mg", "O", "Zn", "O", "Zn", "O", "Zn", "O", "Mg", "O", "Zn", "O", "Zn", "O", "Mg", "O"], "positions_A": [[-0.006, 1.858, 1.27], [-0.005, 1.881, 3.23], [1.59, 0.933, 3.884], [1.599, 0.938, 0.658], [-0.006, 1.888, 6.49], [0.005, 1.854, 8.47], [1.632, 0.932, 9.038], [1.609, 0.933, 5.865], [-1.626, 4.663, 1.278], [-1.613, 4.658, 3.259], [-0.013, 3.725, 3.869], [-0.007, 3.715, 0.675], [-1.602, 4.642, 6.478], [-1.617, 4.661, 8.455], [0.018, 3.74, 9.063], [0.014, 3.736, 5.827], [3.22, 1.859, 1.285], [3.221, 1.86, 3.264], [4.855, 0.94, 3.883], [4.843, 0.938, 0.661], [3.238, 1.868, 6.475], [3.235, 1.864, 8.454], [4.836, 0.93, 9.047], [4.85, 0.922, 5.865], [1.609, 4.664, 1.285], [1.597, 4.657, 3.271], [3.226, 3.733, 3.878], [3.218, 3.724, 0.641], [1.609, 4.656, 6.468], [1.636, 4.668, 8.426], [3.231, 3.719, 9.047], [3.218, 3.735, 5.861], [0.006, 1.86, 11.651], [0.004, 1.893, 13.611], [1.599, 0.933, 14.25], [1.605, 0.944, 11.004], [-1.615, 4.675, 11.645], [-1.602, 4.661, 13.624], [0.005, 3.744, 14.239], [0.007, 3.721, 11.049], [3.231, 1.852, 11.653], [3.231, 1.867, 13.634], [4.863, 0.936, 14.249], [4.86, 0.944, 11.01], [1.626, 4.675, 11.651], [1.612, 4.663, 13.628], [3.233, 3.745, 14.249], [3.232, 3.725, 11.01], [0.002, 1.861, 16.838], [0.0, 1.864, 18.798], [1.626, 0.939, 19.433], [1.612, 0.947, 16.225], [-0.001, 1.855, 22.038], [-0.002, 1.855, 24.02], [1.61, 0.916, 24.646], [1.617, 0.927, 21.413], [-1.6, 4.668, 16.832], [-1.623, 4.659, 18.816], [0.001, 3.733, 19.431], [0.002, 3.71, 16.199], [-1.62, 4.649, 22.035], [-1.618, 4.649, 24.012], [-0.002, 3.723, 24.643], [-0.001, 3.719, 21.412], [3.229, 1.851, 16.822], [3.228, 1.883, 18.785], [4.83, 0.939, 19.432], [4.847, 0.949, 16.225], [3.227, 1.868, 22.046], [3.226, 1.858, 24.026], [4.841, 0.916, 24.646], [4.837, 0.927, 21.413], [1.604, 4.669, 16.83], [1.624, 4.658, 18.815], [3.228, 3.729, 19.426], [3.23, 3.716, 16.234], [1.618, 4.649, 22.035], [1.613, 4.649, 24.012], [3.226, 3.726, 24.653], [3.227, 3.722, 21.387], [-0.004, 1.852, 27.233], [-0.006, 1.868, 29.2], [1.625, 0.937, 29.831], [1.608, 0.942, 26.624], [-1.612, 4.668, 27.234], [-1.63, 4.656, 29.218], [-0.005, 3.739, 29.837], [-0.004, 3.709, 26.621], [3.225, 1.845, 27.223], [3.223, 1.884, 29.184], [4.821, 0.937, 29.833], [4.841, 0.942, 26.623], [1.605, 4.668, 27.233], [1.619, 4.657, 29.217], [3.222, 3.727, 29.828], [3.224, 3.71, 26.633]]}, "run_times": ["r²SCAN+rVV10 relaxation of a strained layer in VASP, 2 runs (32 atoms): 894 to 1,999 s each on 16 vCPUs (AMD EPYC, Intel Xeon).", "r²SCAN and HSE06 levels of a strained layer in VASP, 2 runs (32 atoms): 2,107 to 2,542 s each on 16 vCPUs (AMD EPYC).", "r²SCAN levels of a strained layer, without and with spin–orbit coupling, in VASP, 2 runs (32 atoms): 695 to 1,040 s each on 16 vCPUs (AMD EPYC).", "r²SCAN relaxation of the superlattice in VASP, 2 runs (96 atoms): 1,025 to 1,530 s each on 60 vCPUs (Intel Xeon)."]}